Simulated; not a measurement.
{"formula": "La2Pt3Ga5", "space_group": "Ibam", "property": "Bader charges", "method": {"name": "r²SCAN, with Bader's analysis of the density", "program": "our DFT code", "known_error": "In our tests on over 100 crystals, our DFT code's and VASP's mean charges of an element differed by 0.01 e in the median, and by about 0.3 e at most, in perchlorates, where our DFT code's match a calculation with all the electrons."}, "notes": ["Sites are numbered by element in the order of the structure's list, and are given only where an element's atoms differ by 0.05 e or more.", "A Bader charge is not an oxidation state: in a salt it's usually smaller, and in an alloy it also counts how the atoms share the space.", "Our own script averages the atoms' charges, and gives any maximum of the density on a bond between two like atoms of a non-metal or metalloid to those atoms.", "Electrons between the atoms, as in an electride, count as an atom's unless the density has a maximum there.", "The values leave out spin–orbit coupling."], "structure": {"cell": {"a": 10.437, "b": 12.624, "c": 5.902}, "sites": [["La", "8j", 0.2273, 0.3672, 0], ["Pt", "4a", 0, 0, 0.25], ["Pt", "8j", 0.1079, 0.6402, 0], ["Ga", "4b", 0.5, 0, 0.25], ["Ga", "8g", 0, 0.2191, 0.25], ["Ga", "8j", 0.1549, 0.1043, 0]], "relaxed_in": "r²SCAN", "starting_structure": "a calculated one from the Alexandria database"}, "values": {"mean_charges_e": {"La": 1.6, "Pt": -1.34, "Ga": 0.17}, "charges_of_unlike_sites_e": {"Pt1": -1.1, "Pt2": -1.46, "Ga1": 0.36, "Ga2": 0.13, "Ga3": 0.11}, "mean_basin_volumes_Å3": {"La": 21.4, "Pt": 24.3, "Ga": 15.7}}, "ground_state": {"method": "r²SCAN", "program": "our DFT code", "energy_above_hull_meV_per_atom": 0, "magnetic_order": "none"}, "run_times": {"this_property": ["Our DFT code, r²SCAN single point with Bader charges (20 atoms, 288 k-points): 41 s on 16 vCPUs (Intel Xeon)."]}}